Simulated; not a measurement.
{"material": "HfO2 with Lu on 3.12% of the cation sites and Ta on 3.12% of the cation sites, stress-free", "series": ["Fluorite oxides with 1 Lu on cation sites and 1 Ta on cation sites, in a cell of 32 formula units, stress-free: the host changes", "HfO2 with 1 X on cation sites and 1 Ta on cation sites, in a cell of 32 formula units, stress-free: the element X changes", "HfO2 with n Lu on cation sites and n Ta on cation sites, in a cell of 32 formula units, stress-free: the number n changes"], "method": "Plane-wave PAW DFT in our DFT code, with static nuclei, in a neutral periodic cell of 32 formula units, Hf30LuTaO64. Structures were searched with the learned potential PET-MAD, which also proposed the steps, and relaxed on r²SCAN+rVV10's forces at the k-point (¼, ¼, ¼). Values in r²SCAN, PBEsol and LDA are each relaxed again in that functional, on its own lattice, and HSE06's are single points on the r²SCAN+rVV10 structures. Energies, gaps and charges are taken on four k-points that include Γ, after a search for lower electronic states, which also tries spin in the main method, and in the others if the gap is narrow. A gap is between the last filled and the first empty level there, a defect's included. The smooth cutoff is centred at 570 eV, or 510 eV in HSE06. The cell's edges are free and its angles held, but for the monoclinic phase's own. The polar phase's long axis is a, its polar and spacer layers alternate along b, and its polar axis is c. Space groups are those of the pure oxides. Each phase was tested for a plateau by relaxing its atoms further, towards 0.001 eV/Å, and then its cell if they moved, and any fall of over 0.5 meV per formula unit was kept. The cations are in one fixed quasi-random arrangement. Coordinations are Hoppe's effective ones, with their weighted bond lengths. The search for the tetragonal phase leans against forms in which Hf and Zr lose their eighth bond, and of two searches for a sevenfold phase, one that keeps it whole is preferred to one that half collapses. Two cells' levels are lined up by the mean electrostatic potential at their O atoms. There is no vibrational, surface or interface energy.", "known_errors": ["The checks against measurements give mean differences, for r²SCAN+rVV10 unless another method is named. Our marks were set beforehand. A value's is in brackets, and changes between compositions or stresses have to be within 50% of their size, with 80% going the right way.", "The polar phase's lattice constants, against measured ones of HfO2 with Ce, Y or Zr and of ZrO2: 0.6% off on 16 values (mark 1%). This met our marks.", "The HSE06 gap, against a film of Hf0.5Zr0.5O2: 6% too high on 1 value (mark 10%). This met our marks.", "The tetragonal phase's energy over the monoclinic's at 0 K, against the heats of that change in hot HfO2 and ZrO2: 28% too high on 2 values (mark 30%); the change is 98% off. This missed our marks.", "Whether the dopants with which one lab found a high remanent polarisation (Y, La, Sr, Ba, Nd, Sm and Er) favour polar over monoclinic HfO2, at 6.25%, more than those with a low one (Al, Ga, In, Mg, Co and Ni): 42 of 42 pairs go the right way. This met our marks. The order within either group wasn't tested.", "Which way HfO2's phases move with more Y, Sr, Ba, Mg or Ce, against experiment: 5 of 6 go the right way. This met our marks. The wrong one is Mg's.", "Other dopants weren't checked, nor the effects of vacancies or strain.", "VASP's r²SCAN+rVV10 differs by 6% on 23 energies (of 36 meV per formula unit on average).", "In undoped crystals, on 33 energies (of 47 meV per formula unit on average), the differences from the RPA are 6% for r²SCAN+rVV10, 33% for r²SCAN, 13% for PBEsol, 35% for LDA and 50% for HSE06.", "A doped cell's stress-free phases are searched twice, the second time harder. So a lower form may remain.", "Another quasi-random arrangement of the dopants changed 84 energies between phases by 24% on average, and 28 meV per formula unit at most."], "energy_over_the_polar_phase_meV_per_formula_unit": {"monoclinic (P2₁/c)": {"r²SCAN+rVV10": -42.4, "r²SCAN": -59.6, "PBEsol": -59.0, "LDA": -48.0, "HSE06": -66.9, "methods_agree_on_the_sign": "yes"}, "antipolar orthorhombic (Pbca)": {"r²SCAN+rVV10": -20.0, "r²SCAN": -16.1, "PBEsol": -16.9, "LDA": -19.0, "HSE06": -13.4, "methods_agree_on_the_sign": "yes"}, "tetragonal (P4₂/nmc)": {"r²SCAN+rVV10": 75.4, "r²SCAN": 74.1, "PBEsol": 70.2, "LDA": 64.1, "HSE06": 70.6, "methods_agree_on_the_sign": "yes"}, "non-polar orthorhombic (Pbcn)": {"r²SCAN+rVV10": 62.5, "r²SCAN": 17.1, "PBEsol": 59.0, "LDA": 119.5, "HSE06": -7.7, "methods_agree_on_the_sign": "no"}}, "lowest_of_these": {"r²SCAN+rVV10": "monoclinic", "r²SCAN": "monoclinic", "PBEsol": "monoclinic", "LDA": "monoclinic", "HSE06": "monoclinic"}, "r²SCAN+rVV10_over_the_polar_phase_in_two_other_quasi_random_arrangements_searched_once_meV_per_formula_unit": [{"monoclinic": -43.0, "antipolar": -20.1, "tetragonal": 71.2, "Pbcn": 59.6}, {"monoclinic": -43.5, "antipolar": -19.2, "tetragonal": 74.5, "Pbcn": 60.7}], "changes": {"from": "HfO2, stress-free", "the monoclinic (P2₁/c) phase's energy over the polar phase's, in meV per formula unit": {"r²SCAN+rVV10": 1.8, "r²SCAN": 2.1, "PBEsol": 1.8, "LDA": 1.6, "HSE06": 2.4, "methods_agree_on_the_sign": "too close to tell"}, "the antipolar orthorhombic (Pbca) phase's energy over the polar phase's, in meV per formula unit": {"r²SCAN+rVV10": -0.2, "r²SCAN": -0.1, "PBEsol": -0.2, "LDA": -0.4, "HSE06": 0.0, "methods_agree_on_the_sign": "too close to tell"}, "the tetragonal (P4₂/nmc) phase's energy over the polar phase's, in meV per formula unit": {"r²SCAN+rVV10": -5.9, "r²SCAN": -8.6, "PBEsol": -5.1, "LDA": -4.2, "HSE06": -6.6, "methods_agree_on_the_sign": "yes"}, "the non-polar orthorhombic (Pbcn) phase's energy over the polar phase's, in meV per formula unit": {"r²SCAN+rVV10": -3.4, "r²SCAN": -3.3, "PBEsol": -3.6, "LDA": -3.5, "HSE06": -3.6, "methods_agree_on_the_sign": "yes"}, "the polar phase's gap, in eV": {"r²SCAN+rVV10": -0.79, "r²SCAN": -0.77, "PBEsol": -0.67, "LDA": -0.68, "HSE06": -0.78, "methods_agree_on_the_sign": "yes"}, "the polar phase's last filled and first empty levels, in eV": {"HSE06": [0.04, -0.75]}}, "phases": {"polar orthorhombic (Pca2₁)": {"search": "PET-MAD relaxed 51 starts, of which 51 kept this phase, and r²SCAN+rVV10 refined 2.", "r²SCAN+rVV10": {"a_b_c_A": [5.233, 5.021, 5.046], "volume_per_cation_site_A3": 33.14, "by_element": {"Lu": {"coordination": 6.8, "bond_A": 2.225, "bader_charge_e": 2.22}, "Hf": {"coordination": 6.8, "bond_A": 2.131, "bader_charge_e": 2.73}, "Ta": {"coordination": 6.6, "bond_A": 2.046, "bader_charge_e": 3.04}, "O": {"coordination": 3.4, "bond_A": 2.129, "bader_charge_e": -1.36}}, "mean_anion_shifts_from_fluorite_A": {"tetragonal_along_a": 0.351, "polar_along_c": 0.286, "antipolar_along_c": 0.285}, "rms_shift_from_the_pure_phase_A": 0.05}, "r²SCAN": {"a_b_c_A": [5.25, 5.032, 5.062]}, "PBEsol": {"a_b_c_A": [5.23, 5.02, 5.044]}, "LDA": {"a_b_c_A": [5.184, 4.979, 5.0]}, "gap_eV": {"r²SCAN+rVV10": 4.19, "r²SCAN": 4.21, "PBEsol": 3.71, "LDA": 3.69, "HSE06": 5.36}}, "monoclinic (P2₁/c)": {"search": "PET-MAD relaxed 51 starts, of which 51 kept this phase, and r²SCAN+rVV10 refined 2.", "r²SCAN+rVV10": {"a_b_c_A": [5.26, 5.092, 5.186], "angles_deg": [90.0, 90.0, 99.3], "volume_per_cation_site_A3": 34.27, "by_element": {"Lu": {"coordination": 6.8, "bond_A": 2.216, "bader_charge_e": 2.21}, "Hf": {"coordination": 6.7, "bond_A": 2.126, "bader_charge_e": 2.72}, "Ta": {"coordination": 6.6, "bond_A": 2.043, "bader_charge_e": 3.04}, "O": {"coordination": 3.4, "bond_A": 2.126, "bader_charge_e": -1.36}}}, "r²SCAN": {"a_b_c_A": [5.296, 5.116, 5.183], "angles_deg": [90.0, 90.0, 99.5]}, "PBEsol": {"a_b_c_A": [5.273, 5.1, 5.176], "angles_deg": [90.0, 90.0, 99.6]}, "LDA": {"a_b_c_A": [5.214, 5.05, 5.143], "angles_deg": [90.0, 90.0, 99.5]}, "gap_eV": {"r²SCAN+rVV10": 4.12, "r²SCAN": 4.09, "PBEsol": 3.59, "LDA": 3.61, "HSE06": 5.26}, "last_filled_and_first_empty_levels'_shifts_from_the_polar_phase_eV": {"HSE06": [0.03, -0.07]}}, "antipolar orthorhombic (Pbca)": {"search": "PET-MAD relaxed 51 starts, of which 51 kept this phase, and r²SCAN+rVV10 refined 2.", "r²SCAN+rVV10": {"a_b_c_A": [5.22, 4.993, 5.05], "volume_per_cation_site_A3": 32.91, "by_element": {"Lu": {"coordination": 6.9, "bond_A": 2.228, "bader_charge_e": 2.22}, "Hf": {"coordination": 6.8, "bond_A": 2.134, "bader_charge_e": 2.73}, "Ta": {"coordination": 6.7, "bond_A": 2.05, "bader_charge_e": 3.04}, "O": {"coordination": 3.4, "bond_A": 2.13, "bader_charge_e": -1.36}}}, "r²SCAN": {"a_b_c_A": [5.23, 5.008, 5.065]}, "PBEsol": {"a_b_c_A": [5.219, 4.993, 5.048]}, "LDA": {"a_b_c_A": [5.178, 4.95, 5.003]}, "gap_eV": {"r²SCAN+rVV10": 4.26, "r²SCAN": 4.25, "PBEsol": 3.76, "LDA": 3.76, "HSE06": 5.44}, "last_filled_and_first_empty_levels'_shifts_from_the_polar_phase_eV": {"HSE06": [-0.13, -0.06]}}, "tetragonal (P4₂/nmc)": {"search": "PET-MAD relaxed 67 starts, of which 66 kept this phase, and r²SCAN+rVV10 refined 11.", "r²SCAN+rVV10": {"a_b_c_A": [5.18, 5.053, 5.052], "volume_per_cation_site_A3": 33.06, "by_element": {"Lu": {"coordination": 7.4, "bond_A": 2.261, "bader_charge_e": 2.23}, "Hf": {"coordination": 6.6, "bond_A": 2.135, "bader_charge_e": 2.74}, "Ta": {"coordination": 5.1, "bond_A": 1.968, "bader_charge_e": 3.02}, "O": {"coordination": 3.3, "bond_A": 2.132, "bader_charge_e": -1.37}}, "rms_shift_from_the_pure_phase_A": 0.11, "share_of_Hf_and_Zr_with_eight_bonds_of_those_that_vacancies_allow": 1}, "r²SCAN": {"a_b_c_A": [5.202, 5.069, 5.088]}, "PBEsol": {"a_b_c_A": [5.172, 5.052, 5.05]}, "LDA": {"a_b_c_A": [5.105, 5.009, 5.005]}, "gap_eV": {"r²SCAN+rVV10": 4.37, "r²SCAN": 4.4, "PBEsol": 3.91, "LDA": 3.71, "HSE06": 5.64}, "last_filled_and_first_empty_levels'_shifts_from_the_polar_phase_eV": {"HSE06": [-0.14, 0.13]}}, "non-polar orthorhombic (Pbcn)": {"search": "PET-MAD relaxed 51 starts, of which 51 kept this phase, and r²SCAN+rVV10 refined 2.", "r²SCAN+rVV10": {"a_b_c_A": [5.717, 4.902, 5.206], "volume_per_cation_site_A3": 36.48, "by_element": {"Lu": {"coordination": 5.9, "bond_A": 2.185, "bader_charge_e": 2.23}, "Hf": {"coordination": 5.8, "bond_A": 2.08, "bader_charge_e": 2.74}, "Ta": {"coordination": 5.8, "bond_A": 1.989, "bader_charge_e": 3.06}, "O": {"coordination": 2.9, "bond_A": 2.079, "bader_charge_e": -1.37}}}, "r²SCAN": {"a_b_c_A": [5.742, 4.907, 5.224]}, "PBEsol": {"a_b_c_A": [5.719, 4.906, 5.203]}, "LDA": {"a_b_c_A": [5.649, 4.882, 5.151]}, "gap_eV": {"r²SCAN+rVV10": 4.74, "r²SCAN": 4.75, "PBEsol": 4.27, "LDA": 4.27, "HSE06": 5.97}, "last_filled_and_first_empty_levels'_shifts_from_the_polar_phase_eV": {"HSE06": [-0.37, 0.23]}}}, "r²SCAN+rVV10_structure_of_the_polar_phase": {"cell_A": [[10.466, 0.0, 0.0], [0.0, 10.041, 0.0], [0.0, 0.0, 10.092]], "fractional_positions": {"Lu": "0.0141 0.0082 0.0002", "Hf": "0.0170 0.0086 0.5000; 0.9833 0.2407 0.2503; 0.9849 0.2400 0.7505; 0.0157 0.5089 0.9996; 0.0157 0.5091 0.5002; 0.9824 0.7432 0.2516; 0.9828 0.7414 0.7506; 0.2330 0.0099 0.2500; 0.2336 0.0081 0.7497; 0.2641 0.2393 0.9968; 0.2665 0.2407 0.5002; 0.2339 0.5085 0.7509; 0.2677 0.7430 0.9981; 0.2662 0.7418 0.5011; 0.5160 0.0093 0.0005; 0.5167 0.0076 0.5000; 0.4854 0.2414 0.2517; 0.4839 0.2403 0.7503; 0.5167 0.5081 0.9995; 0.5168 0.5070 0.5009; 0.4836 0.7421 0.2488; 0.4849 0.7408 0.7495; 0.7342 0.0104 0.2492; 0.7341 0.0091 0.7506; 0.7664 0.2413 0.0006; 0.7675 0.2413 0.5012; 0.7332 0.5102 0.2501; 0.7341 0.5079 0.7495; 0.7674 0.7408 0.9982; 0.7655 0.7416 0.5006", "Ta": "0.2327 0.5095 0.2488", "O": "0.1349 0.1520 0.1291; 0.1176 0.1458 0.3761; 0.1329 0.1442 0.6234; 0.1241 0.1513 0.8710; 0.0696 0.4165 0.1881; 0.1876 0.4132 0.4235; 0.0677 0.4096 0.6786; 0.1846 0.4126 0.9334; 0.1390 0.6410 0.1282; 0.1181 0.6428 0.3729; 0.1340 0.6438 0.6244; 0.1170 0.6441 0.8759; 0.0697 0.9087 0.1907; 0.1864 0.9118 0.4341; 0.0659 0.9103 0.6809; 0.1893 0.9077 0.9259; 0.3822 0.1111 0.1254; 0.3675 0.1049 0.3754; 0.3833 0.1054 0.6245; 0.3689 0.1030 0.8750; 0.3134 0.3500 0.1871; 0.4352 0.3379 0.4330; 0.3158 0.3392 0.6810; 0.4326 0.3392 0.9321; 0.3796 0.6006 0.1278; 0.3613 0.6015 0.3712; 0.3837 0.6043 0.6236; 0.3683 0.6049 0.8748; 0.3183 0.8410 0.1788; 0.4349 0.8364 0.4308; 0.3176 0.8383 0.6805; 0.4377 0.8368 0.9326; 0.6314 0.1466 0.1255; 0.6174 0.1455 0.3751; 0.6334 0.1447 0.6250; 0.6156 0.1450 0.8756; 0.5656 0.4104 0.1812; 0.6847 0.4104 0.4311; 0.5661 0.4099 0.6809; 0.6828 0.4102 0.9310; 0.6312 0.6455 0.1251; 0.6144 0.6443 0.3754; 0.6332 0.6441 0.6250; 0.6184 0.6447 0.8746; 0.5656 0.9122 0.1826; 0.6846 0.9111 0.4313; 0.5657 0.9106 0.6808; 0.6842 0.9122 0.9325; 0.8774 0.1098 0.1294; 0.8681 0.1052 0.3762; 0.8839 0.1043 0.6249; 0.8627 0.1110 0.8718; 0.8188 0.3445 0.1808; 0.9359 0.3392 0.4322; 0.8172 0.3396 0.6808; 0.9367 0.3384 0.9338; 0.8842 0.6069 0.1249; 0.8660 0.6050 0.3754; 0.8832 0.6047 0.6245; 0.8674 0.5984 0.8746; 0.8163 0.8405 0.1804; 0.9348 0.8375 0.4327; 0.8148 0.8388 0.6805; 0.9305 0.8305 0.9266"}}, "notes_on_the_results": {"doubts": ["Of the Hf and Zr that could have eight bonds in the tetragonal cell, fewer keep them in r²SCAN (30%) than in r²SCAN+rVV10 (100%). So that cell has distorted there, and part of the difference between the functionals is one of structure."]}, "run_times": ["one phase's search with PET-MAD, and its r²SCAN+rVV10 relaxations in our DFT code, 3 runs (96 atoms): 242 to 840 s each on 4 vCPUs (AMD EPYC).", "one phase's search with PET-MAD, and its r²SCAN+rVV10 relaxations in our DFT code, 17 runs (96 atoms): 124 to 681 s each on 8 vCPUs (AMD EPYC).", "tighter r²SCAN+rVV10 relaxations of the phases in our DFT code, 15 runs (96 atoms): 84 to 259 s each on 8 vCPUs (Intel Xeon).", "r²SCAN+rVV10 single points in our DFT code, with a search for lower electronic states and Bader charges (96 atoms): 1,303 s on 16 vCPUs (AMD EPYC).", "the phases, bands and saddle relaxed again in r²SCAN, in our DFT code, with steps from PET-MAD (96 atoms): 2,627 s on 8 vCPUs (AMD EPYC).", "tighter r²SCAN relaxations of the phases in our DFT code (96 atoms): 533 s on 8 vCPUs (Intel Xeon).", "r²SCAN single points in our DFT code, with a search for lower electronic states (96 atoms): 614 s on 16 vCPUs (AMD EPYC).", "the phases, bands and saddle relaxed again in PBEsol, in our DFT code, with steps from PET-MAD (96 atoms): 2,543 s on 8 vCPUs (AMD EPYC).", "tighter PBEsol relaxations of the phases in our DFT code (96 atoms): 488 s on 8 vCPUs (Intel Xeon).", "PBEsol single points in our DFT code, with a search for lower electronic states (96 atoms): 143 s on 16 vCPUs (AMD EPYC).", "the phases, bands and saddle relaxed again in LDA, in our DFT code, with steps from PET-MAD (96 atoms): 2,241 s on 8 vCPUs (AMD EPYC).", "tighter LDA relaxations of the phases in our DFT code (96 atoms): 387 s on 8 vCPUs (Intel Xeon).", "LDA single points in our DFT code, with a search for lower electronic states (96 atoms): 174 s on 16 vCPUs (AMD EPYC).", "HSE06 single points in our DFT code, with a search for lower electronic states (96 atoms): 80 s on one H200.", "r²SCAN+rVV10 single points in our DFT code, with a search for lower electronic states, 3 runs (96 atoms): 162 to 241 s each on 16 vCPUs (AMD EPYC, Intel Xeon).", "HSE06 single points in our DFT code, with a search for lower electronic states (96 atoms): 87 s on one H100."]}